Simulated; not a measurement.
{"formula": "Bi2OSF2", "space_group": "Pmc2_1", "property": "spin–orbit splittings at the band edges", "method": {"name": "r²SCAN with spin–orbit coupling", "program": "dft", "known_error": "In our tests on 11 semiconductors with no atom heavier than tellurium, r²SCAN's split-off energies were typically 5% under the measured ones (in Carrier and Wei, arXiv:cond-mat/0403409), while its gaps are usually too narrow, and its spin splittings have had only one test against measurement (Sakano et al., arXiv:1205.3005)."}, "notes": ["The bands, and so the gap, were made self-consistent with spin–orbit coupling, with no atom moved.", "Coordinates of k are in the reciprocal axes of the conventional cell.", "The remaining notes are on the crystal's structure and ground state.", "Without spin–orbit coupling, the gap in r²SCAN+rVV10 of a compound of Pb, Bi or Po can be far wider than the real one, as it is in PbTe and Bi₂Te₃.", "With spin–orbit coupling a gap in r²SCAN+rVV10 is usually too narrow, so it needn't be nearer the real one than the gap without."], "structure": {"cell": {"a": 3.779, "b": 7.599, "c": 7.126}, "sites": [["Bi", "2a", 0, 0.1112, 0], ["Bi", "2b", 0.5, 0.3586, 0.3828], ["O", "2a", 0, 0.2002, 0.2902], ["S", "2b", 0.5, 0.1066, 0.6351], ["F", "2a", 0, 0.4381, 0.5828], ["F", "2b", 0.5, 0.3099, 0.0311]], "relaxed_in": "r²SCAN+rVV10", "starting_structure": "a calculated one from the Alexandria database"}, "values": {"r²SCAN_gap_without_the_coupling_eV": 2.82, "r²SCAN_gap_with_the_coupling_eV": 2.31, "valence_top_at": "near k = (0.01, 0.5, 0.2)", "conduction_bottom_at": "near k = (0, 0.25, 0)", "valence_spin_splitting_meV": 10, "conduction_spin_splitting_meV": 330}, "ground_state": {"method": "r²SCAN+rVV10", "program": "dft", "energy_above_hull_meV_per_atom": 64, "magnetic_order": "none"}, "notes_on_the_results": {"notes": ["Without the coupling, neither edge is a threefold level that lies clear of the other bands, so no split-off energy is given.", "Spins at the valence edge: the band's two branches lie 10 meV apart. The edge lies 0.179 Å⁻¹ from the zone-boundary point k = (0, 0.5, 0), where time reversal makes them meet, and 18 meV higher than the band there. That is more than the splitting, so the edge has been moved by something else, and no linear coefficient describes it. Close to that point the band's branches part by 2αk, with α of 0.40 eV Å along [1 0 0] and next to nothing across it, which doesn't count as the edge's.", "Spins at the conduction edge: the band's two branches lie 332 meV apart, with their spins along [1 0 0]. The edge is a valley away from the k-points at which time reversal makes them meet, so it has no linear coefficient."]}, "run_times": {"this_property": ["r²SCAN single point, 2 runs (12 atoms): 12 s (54 k-points) and 20 s (192 k-points) on 4 vCPUs (AMD EPYC).", "r²SCAN single point with band energies (12 atoms, 54 k-points, bands at 92 k-points): 12 s on 16 vCPUs (AMD EPYC).", "r²SCAN single point with band energies, 2 runs (12 atoms, 54 k-points): 13 s (bands at 6 k-points) and 20 s (bands at 46 k-points) on 4 vCPUs (AMD EPYC).", "r²SCAN+SOC single point with band energies (12 atoms, 54 k-points, with a search for the band edges over many further k-points): 45 s on 16 vCPUs (AMD EPYC).", "Together these used 20 vCPU-minutes."]}}